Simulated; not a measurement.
{"title": "On bare rutile TiO₂(110), SiF₄ hands one F to one Ti atom, while the rest of it bonds to an O atom", "sort": "barrier of a ligand's transfer to an oxide", "process": "A model of a step in thermal atomic layer etching. Materials and reagents are varied systematically, so this pair needn't be a known or workable etch.", "equation": "O* + SiF₄ → O–SiF₃* + F*", "notation": "A star marks what is bound to the surface. Each gas is the one written molecule, though some would condense or form dimers, as those of Al and Ga do strongly.", "surface": "bare rutile TiO₂(110). The reacting atom is one of the top Ti atoms, chosen for its low coordination. It starts with 5 O as neighbours. Only paths that hand the ligand to that atom were searched.", "series": [{"series": "On oxides, SiF₄ hands one F to a metal atom, while the rest of it bonds to an O atom", "what_changes": "the surface", "here": "bare rutile TiO₂(110)"}, {"series": "On the (110) face of a rutile dioxide, SiF₄ hands one F to a metal atom, while the rest of it bonds to an O atom", "what_changes": "the compound", "here": "TiO₂"}, {"series": "On bare rutile TiO₂(110), a reagent hands one F to one Ti atom, while the rest of it bonds to an O atom", "what_changes": "the reagent", "here": "SiF₄"}, {"series": "On bare rutile TiO₂(110), MF₄ hands one F to one Ti atom, while the rest of it bonds to an O atom", "what_changes": "the central atom M", "here": "Si"}], "method": {"slab": "The slab was cut from the bulk crystal, with 3 trilayers, of which the lowest is held. Its back has split water, which stands in for the crystal below. For this record DFT relaxed all but the 54 held atoms of the slab's 126 (Ti₃₆H₁₂O₇₈), in a periodic cell of 10.97 by 10.97 Å at 72° (1.15 nm²) that is 27.5 Å high.", "dft": "Plane-wave PAW DFT, with a cutoff of 570 eV (around which the plane waves fade out), the Γ point alone, Gaussian smearing of 0.02 eV and a dipole correction. Each gas is one molecule in a box, at the same cutoff. Structures were converged on r²SCAN+rVV10's own forces, to 0.03 eV/Å unless a doubt says otherwise, by our optimiser, in which a learned potential only chooses the next point. Each energy is then a single point with a search for lower electronic states, magnetic ones included. The values in HSE06-D3(BJ), rev-vdW-DF2, RPBE and ωB97M-V are such single points on r²SCAN+rVV10's structures, and not those methods' own minima or saddles. RPBE has no dispersion term, so can put a state that dispersion binds, as it does a large adsorbed molecule, far too high.", "search": "Paths were searched with the potential PET-MAD (PET-MAD-S 1.6, learned from r²SCAN without spin), with D3(BJ) added. From 32 choices of reacting atoms it relaxed 201 poses with the bonds half made, tried to climb from 16 of them to saddles, and drove the bonds from 20 other starts, and found 21 paths, repeats included. The choices were of these sorts: Si goes to a bridging O that isn't bonded to that Ti atom; Si goes to a bridging O of the same Ti atom. 2 of the lowest paths were then tried in DFT. The record gives one that runs downhill from the gas if there is one, and otherwise the lowest, preferring those without side reactions. Each saddle has a negative curvature in DFT, and was followed down on both sides. A lower path, or another reaction altogether, may exist. Any barrier between the gas and the path's start wasn't searched for in DFT.", "zero_point_terms": "They are harmonic, from the vibrations of 14 atoms at and around the reacting bonds, with all the others held.", "warnings": "The optimiser's points go through the program's interface for dynamics, which can warn of a trajectory's energy whenever the search jumps to an unrelated structure. A real change of electronic state at a given structure shows against its single point, and is then listed as a doubt."}, "known_errors": ["This sort of step hasn't been checked against measurements on surfaces.", "A search with twice the effort and another seed led DFT to a highest saddle or a product over 0.1 eV lower in 8 of 28 repeated cases (by up to 1.19 eV), and to another sort of outcome in 3. On bare oxides alone, it found a lower one in 4 of 7. A finer k-mesh changed 14 cases' energies by 0.003 eV on average (0.4% of their mean size), and by at most 0.01.", "Molecules and crystals passed our check of the changes between like cases, against measured or tabulated enthalpies, which include the vibrations that these energies lack. r²SCAN+rVV10's mean errors, with their shares of the enthalpies' mean size, were 0.17 eV (5%) for 19 sublimations of halides, 0.10 eV (9%) for 13 gaseous dimers and adducts, 0.31 eV (33%) for 9 gas reactions that each exchange two to four F for Cl (half of it from InF₃ alone) and 0.33 eV (35%) for 4 reactions that form gaseous acetylacetonates. In the first two groups its values mostly lie above the enthalpies. On r²SCAN+rVV10's structures the four shares were 4, 8, 50 and 52% in HSE06-D3(BJ); 11, 10, 39 and 46% in rev-vdW-DF2; 43, 42, 41 and 53% in RPBE; 4, 5, 35 and 24% in ωB97M-V.", "Energies are electronic ones, extrapolated to no smearing, with no zero-point, thermal or entropy terms and no spin–orbit coupling. They hold for this slab and coverage, and the slab's size wasn't varied for this case.", "Products in which the halogen has also taken the site of one of the surface's O weren't sought, so the series leave out the few that turned up. "], "doubts": ["Some of these results are doubtful; see the notes after them."], "reacting_bonds": {"site_and_mechanism": "Si goes to a bridging O that isn't bonded to that Ti atom", "bonds_to_form": ["F131–Ti98", "Si127–O122"], "bonds_to_break": ["Si127–F131"]}, "outcome": "Two saddles were found on the path.", "values": [{"quantity": "barrier", "definition": "The energy of saddle 1 less that of the adsorbed complex. It's the path's largest rise from a minimum to a later saddle. The path itself starts 0.18 eV above the latter, and no barrier between those two was calculated. Each method takes its own largest such value, among the sound states that it calculated, so in rev-vdW-DF2 and RPBE it's from the adsorbed complex to saddle 2.", "eV": {"r²SCAN+rVV10": 0.38, "HSE06-D3(BJ)": 0.36, "rev-vdW-DF2": 0.41, "RPBE": 0.57, "ωB97M-V": 0.37}, "agreement": "The slab's 4 methods with dispersion span 0.05 eV, or 13% of r²SCAN+rVV10's value.", "zero_point_term_to_add_eV": {"r²SCAN+rVV10": -0.01}}, {"quantity": "saddle's energy from the gas", "definition": "The energy of saddle 1 less that of the reactants apart. It's negative where the saddle lies below the gas's level. Each method takes its own largest such value, among the sound states that it calculated, so in rev-vdW-DF2 and RPBE it's from the reactants apart to saddle 2.", "eV": {"r²SCAN+rVV10": -0.33, "HSE06-D3(BJ)": -0.29, "rev-vdW-DF2": -0.07, "RPBE": 0.83, "ωB97M-V": -0.31}, "agreement": "The slab's 4 methods with dispersion agree on the sign, and span 0.26 eV, or 79% of r²SCAN+rVV10's value. RPBE, without dispersion, has the opposite sign to r²SCAN+rVV10.", "zero_point_term_to_add_eV": {"r²SCAN+rVV10": 0.01}}, {"quantity": "reverse barrier", "definition": "The energy of saddle 1 less that of the path's end. It's the largest such rise on the way back from the path's end. Each method takes its own largest such value, among the sound states that it calculated, so in rev-vdW-DF2 and RPBE it's from the path's end to saddle 2.", "eV": {"r²SCAN+rVV10": 1.29, "HSE06-D3(BJ)": 1.33, "rev-vdW-DF2": 1.25, "RPBE": 1.24, "ωB97M-V": 1.38}, "agreement": "The slab's 4 methods with dispersion span 0.13 eV, or 10% of r²SCAN+rVV10's value.", "zero_point_term_to_add_eV": {"r²SCAN+rVV10": -0.02}}, {"quantity": "largest rise", "definition": "Each method's own largest rise from one state to a later one, between the reactants and the products, among the states that it calculated. In r²SCAN+rVV10 it's from the adsorbed complex to saddle 1.", "eV": {"r²SCAN+rVV10": 0.38, "HSE06-D3(BJ)": 0.36, "rev-vdW-DF2": 0.41, "RPBE": 0.83, "ωB97M-V": 0.37}, "agreement": "The slab's 4 methods with dispersion span 0.05 eV, or 13% of r²SCAN+rVV10's value.", "zero_point_term_to_add_eV": {"r²SCAN+rVV10": -0.01}}, {"quantity": "adsorption energy", "definition": "The energy of the adsorbed complex less that of the reactants apart. It's negative where the gas binds, before it reacts. Only places near the reacting sites were searched.", "eV": {"r²SCAN+rVV10": -0.71, "HSE06-D3(BJ)": -0.66, "rev-vdW-DF2": -0.48, "RPBE": 0.26, "ωB97M-V": -0.69}, "agreement": "The slab's 4 methods with dispersion agree on the sign, and span 0.23 eV, or 32% of r²SCAN+rVV10's value. RPBE, without dispersion, has the opposite sign to r²SCAN+rVV10.", "zero_point_term_to_add_eV": {"r²SCAN+rVV10": 0.03}}, {"quantity": "reaction energy", "definition": "The energy of the path's end less that of the reactants apart. It's negative where the step releases energy. The product is the minimum in which this path ends, and may not be the lowest.", "eV": {"r²SCAN+rVV10": -1.62, "HSE06-D3(BJ)": -1.62, "rev-vdW-DF2": -1.32, "RPBE": -0.41, "ωB97M-V": -1.69}, "agreement": "The slab's 4 methods with dispersion agree on the sign, and span 0.37 eV, or 23% of r²SCAN+rVV10's value. RPBE, without dispersion, has the same sign as r²SCAN+rVV10.", "zero_point_term_to_add_eV": {"r²SCAN+rVV10": 0.03}}], "rate_constants": {"about": "log₁₀ of rates in s⁻¹ over one saddle at one site, by harmonic transition-state theory. Each takes its method's energies, and r²SCAN+rVV10's quantum vibrations of the atoms that the zero-point terms cover, with those under 50 cm⁻¹ raised to that. The spread is that of the methods with dispersion. It isn't the whole error, since tunnelling, other paths, anharmonic motion and the other atoms' entropy are left out. None is given where a barrier is too low for the theory, or from a molecule that the method binds by under 3kT. They haven't been checked against measurements, and aren't rates of growth or etching.", "tables": [{"of": "From the gas over saddle 1. It's for a free site and an ideal gas at 1 Torr, and holds while adsorbed molecules mostly desorb again. None is given where they would mostly fill the site. In RPBE another of the path's rises is larger, so there the step can be slower than this.", "rates": [{"celsius": 150, "log10_per_second": {"r²SCAN+rVV10": 4.5, "HSE06-D3(BJ)": 4.1, "rev-vdW-DF2": 1.6, "RPBE": -8.1, "ωB97M-V": 4.3}, "spread_in_decades": 2.9}, {"celsius": 250, "log10_per_second": {"r²SCAN+rVV10": 3.9, "HSE06-D3(BJ)": 3.6, "rev-vdW-DF2": 1.6, "RPBE": -6.3, "ωB97M-V": 3.8}, "spread_in_decades": 2.3}, {"celsius": 350, "log10_per_second": {"r²SCAN+rVV10": 3.5, "HSE06-D3(BJ)": 3.3, "rev-vdW-DF2": 1.6, "RPBE": -5.0, "ωB97M-V": 3.4}, "spread_in_decades": 1.9}]}, {"of": "From the adsorbed complex over saddle 1. The molecule can desorb instead, so this doesn't rank gases by how readily they react.", "rates": [{"celsius": 150, "log10_per_second": {"r²SCAN+rVV10": 7.6, "HSE06-D3(BJ)": 7.8, "rev-vdW-DF2": 7.4, "RPBE": null, "ωB97M-V": 7.6}, "spread_in_decades": 0.4}, {"celsius": 250, "log10_per_second": {"r²SCAN+rVV10": 8.4, "HSE06-D3(BJ)": 8.6, "rev-vdW-DF2": 8.3, "RPBE": null, "ωB97M-V": 8.4}, "spread_in_decades": 0.3}, {"celsius": 350, "log10_per_second": {"r²SCAN+rVV10": 9.0, "HSE06-D3(BJ)": 9.1, "rev-vdW-DF2": 8.9, "RPBE": null, "ωB97M-V": 9.0}, "spread_in_decades": 0.2}]}, {"of": "Backwards from the path's end over saddle 1. In RPBE another of the path's rises is larger, so there the step can be slower than this.", "rates": [{"celsius": 150, "log10_per_second": {"r²SCAN+rVV10": -2.7, "HSE06-D3(BJ)": -3.2, "rev-vdW-DF2": -2.1, "RPBE": -1.0, "ωB97M-V": -3.8}, "spread_in_decades": 1.7}, {"celsius": 250, "log10_per_second": {"r²SCAN+rVV10": 0.2, "HSE06-D3(BJ)": -0.2, "rev-vdW-DF2": 0.7, "RPBE": 1.6, "ωB97M-V": -0.6}, "spread_in_decades": 1.3}, {"celsius": 350, "log10_per_second": {"r²SCAN+rVV10": 2.2, "HSE06-D3(BJ)": 1.9, "rev-vdW-DF2": 2.6, "RPBE": 3.4, "ωB97M-V": 1.5}, "spread_in_decades": 1.1}]}]}, "notes": ["A separate search over sites and conformers found no product of this equation alone that lies more than 0.05 eV below this path's."], "states": {"about": "All of these are r²SCAN+rVV10's, unless a key names another method. An atom's number is its place in the cell, and a bonded neighbour is any atom within about 1.3 times the sum of the covalent radii, which at a saddle can be a mere contact. Energies count from the surface before the step, with any arriving gas far away. An imaginary wavenumber is from DFT's curvature along a direction that the optimiser's model gave, so its size is a lower limit. A slab's gap and edges are those of the whole thin slab at its k-points, surface states and underside included, so they aren't the material's own. Where a molecule has no bound empty level, its LUMO is a state of its box. The dipole is the whole cell's, and is positive where its positive end is on top. A bond is called parted once it's over a fifth longer than at first, so its atoms can still be bonded neighbours.", "in_order": [{"state": "the surface before the step", "is": "a minimum", "bonded_neighbours_Å": {"Ti98": "O86 1.79, O110 1.94, O109 1.94, O119 1.94, O118 1.94", "O122": "Ti104 1.82, Ti103 1.82"}, "bader_charges_e": {"Ti98": 2.33, "O122": -1.04}, "gap_eV": {"r²SCAN+rVV10": 2.27, "HSE06-D3(BJ)": 3.43}, "band_edges_from_the_vacuum_eV": {"r²SCAN+rVV10": {"highest_filled": -7.53, "lowest_empty": -5.25}, "HSE06-D3(BJ)": {"highest_filled": -8.27, "lowest_empty": -4.84}}, "dipole_e_Å": -0.51}, {"state": "the arriving gas", "is": "a molecule of SiF₄", "lengths_Å": {"Si127–F131": 1.56}, "bonded_neighbours_Å": {"Si127": "F131 1.56, F129 1.56, F130 1.56, F128 1.56", "F131": "Si127 1.56"}, "bader_charges_e": {"Si127": 3.4, "F131": -0.85}, "homo_lumo_gap_eV": {"r²SCAN+rVV10": 10.54, "HSE06-D3(BJ)": 11.55}}, {"state": "the adsorbed complex", "is": "a minimum off the path, the lowest that was found with the gas whole, which may lie at another site", "energy_eV": -0.71, "lengths_Å": {"Si127–F131": 1.55, "F128–Ti98": 2.45, "F130–Ti97": 2.45}, "bonded_neighbours_Å": {"Ti97": "O85 1.81, O118 1.94, O109 1.94, O117 1.94, O114 1.94, F130 2.45", "Ti98": "O86 1.81, O118 1.94, O109 1.94, O119 1.94, O110 1.94, F128 2.45", "Si127": "F129 1.55, F131 1.55, F128 1.58, F130 1.58", "F128": "Si127 1.58, Ti98 2.45", "F130": "Si127 1.58, Ti97 2.45", "F131": "Si127 1.55"}, "bader_charges_e": {"Ti97": 2.34, "Ti98": 2.34, "Si127": 3.4, "F128": -0.86, "F130": -0.86, "F131": -0.84, "sum over the atoms from the gas": 0.0}, "gap_eV": {"r²SCAN+rVV10": 2.27, "HSE06-D3(BJ)": 3.43}, "dipole_e_Å": -0.28, "other_bonds_since_the_reactants": "Ti97–F130 and Ti98–F128 formed"}, {"state": "the path's start", "is": "a minimum", "energy_eV": -0.53, "lengths_Å": {"F131–Ti98": 2.37, "Si127–O122": 3.13, "Si127–F131": 1.59}}, {"state": "saddle 1", "is": "a saddle", "energy_eV": -0.33, "lengths_Å": {"F131–Ti98": 2.23, "Si127–O122": 2.15, "Si127–F131": 1.64}, "angles_deg": {"Si127–F131–Ti98": 144, "F131–Si127–O122": 82}, "imaginary_wavenumber_per_cm": 97, "bonded_neighbours_Å": {"Ti98": "O86 1.84, O109 1.92, O110 1.92, O119 1.98, O118 1.98, F131 2.23", "O122": "Ti103 1.90, Ti104 1.90, Si127 2.15", "Si127": "F128 1.57, F129 1.57, F130 1.59, F131 1.64, O122 2.15", "F131": "Si127 1.64, Ti98 2.23"}, "bader_charges_e": {"Ti98": 2.37, "O122": -1.21, "Si127": 3.39, "F131": -0.86, "sum over the atoms from the gas": -0.04}, "gap_eV": {"r²SCAN+rVV10": 2.27, "HSE06-D3(BJ)": 3.42}, "dipole_e_Å": -0.92}, {"state": "intermediate 1", "is": "a minimum", "energy_eV": -0.35, "lengths_Å": {"F131–Ti98": 2.14, "Si127–O122": 1.92, "Si127–F131": 1.69}}, {"state": "saddle 2", "is": "a saddle", "energy_eV": -0.34, "lengths_Å": {"F131–Ti98": 2.12, "Si127–O122": 1.89, "Si127–F131": 1.71}, "angles_deg": {"Si127–F131–Ti98": 140, "F131–Si127–O122": 84}, "imaginary_wavenumber_per_cm": 24, "bonded_neighbours_Å": {"Ti98": "O86 1.88, O110 1.92, O109 1.92, O118 1.98, O119 1.99, F131 2.12", "O122": "Si127 1.89, Ti104 1.94, Ti103 1.95", "Si127": "F129 1.58, F128 1.59, F130 1.60, F131 1.71, O122 1.89", "F131": "Si127 1.71, Ti98 2.12"}, "bader_charges_e": {"Ti98": 2.38, "O122": -1.31, "Si127": 3.39, "F131": -0.85, "sum over the atoms from the gas": -0.02}, "gap_eV": {"r²SCAN+rVV10": 2.27, "HSE06-D3(BJ)": 3.42}, "dipole_e_Å": -1.15}, {"state": "the path's end", "is": "a minimum", "energy_eV": -1.62, "lengths_Å": {"F131–Ti98": 1.76, "Si127–O122": 1.6, "Si127–F131": 4.39}, "bonded_neighbours_Å": {"Ti98": "F131 1.76, O119 1.95, O118 1.95, O110 1.97, O109 1.97, O86 2.27", "O122": "Si127 1.60, Ti103 2.11, Ti104 2.11", "Si127": "F129 1.56, F130 1.56, F128 1.61, O122 1.60", "F131": "Ti98 1.76"}, "bader_charges_e": {"Ti98": 2.4, "O122": -1.53, "Si127": 3.37, "F131": -0.59, "sum over the atoms from the gas": 0.21}, "gap_eV": {"r²SCAN+rVV10": 2.26, "HSE06-D3(BJ)": 3.41}, "dipole_e_Å": -0.73, "other_bonds_since_the_reactants": "Ti101–F128 formed, and O86–Ti98 parted"}]}, "structures": {"about": "Positions in Å of the reacting groups and the atoms that hold them, with the vacuum along +z. The minima and saddles are r²SCAN+rVV10's. The slab is periodic in its plane, so two bonded atoms may be printed a cell apart.", "the path's start": "O86 2.40 1.73 12.86; Ti98 2.39 1.74 14.68; Ti101 -1.44 6.97 14.64; Ti103 -0.71 3.48 15.00; Ti104 1.68 5.23 15.01; O109 0.47 1.83 14.93; O110 2.88 3.60 14.93; O118 1.92 -0.13 14.94; O119 4.32 1.62 14.94; O122 0.52 4.30 16.08; Si127 1.77 2.56 18.35; F128 0.22 2.47 18.37; F129 2.30 4.02 18.40; F130 2.35 1.76 19.56; F131 2.32 1.85 17.05", "saddle 1": "O86 2.39 1.74 12.87; Ti98 2.33 1.82 14.71; Ti101 -1.45 7.00 14.64; Ti103 -0.76 3.48 14.98; Ti104 1.68 5.27 14.98; O109 0.41 1.84 14.83; O110 2.90 3.66 14.81; O118 1.91 -0.09 14.98; O119 4.28 1.64 14.97; O122 0.60 4.19 16.11; Si127 1.27 3.27 17.93; F128 -0.26 2.99 18.14; F129 1.84 4.70 18.19; F130 1.85 2.52 19.21; F131 2.04 2.28 16.88", "saddle 2": "O86 2.39 1.74 12.87; Ti98 2.31 1.84 14.75; Ti101 -1.46 7.00 14.64; Ti103 -0.79 3.48 14.95; Ti104 1.70 5.29 14.96; O109 0.39 1.84 14.77; O110 2.91 3.67 14.80; O118 1.91 -0.09 14.98; O119 4.28 1.64 14.98; O122 0.62 4.16 16.11; Si127 1.12 3.40 17.77; F128 -0.42 3.46 18.15; F129 2.01 4.66 18.10; F130 1.53 2.49 19.03; F131 1.94 2.26 16.79", "the path's end": "O86 2.40 1.73 12.85; Ti98 2.42 1.70 15.12; Ti101 -1.40 6.92 14.68; Ti103 -0.80 3.36 14.82; Ti104 1.81 5.27 14.82; O109 0.47 1.85 14.93; O110 2.87 3.61 14.93; O118 1.91 -0.17 14.90; O119 4.36 1.62 14.90; O122 0.41 4.44 16.17; Si127 -0.15 5.21 17.45; F128 -1.06 6.46 16.99; F129 0.97 5.83 18.35; F130 -1.09 4.33 18.34; F131 2.42 1.70 16.88"}, "notes_on_the_results": {"doubts": ["Binding on this face swings with the number of layers. On the bare slab, split water is bound about 0.1 eV (8%) more strongly than the mean for six and seven layers, and NH₃ within 2% of it. The slab's highest filled level lies in its lower half, about 0.3 eV inside the upper half's gap."]}, "run_times": ["search for a molecule's low forms with the learned potential OrbMol-v2 (5 atoms): 18 s on 8 vCPUs (AMD EPYC).", "search for the step's paths with the learned potential PET-MAD and D3(BJ) (131 atoms): 5,014 s on 16 vCPUs (AMD EPYC).", "r²SCAN+rVV10 relaxation, with the learned potential PET-MAD choosing the steps, 7 runs (126 to 131 atoms): 59 to 147 s each on 16 vCPUs (AMD EPYC, Intel Xeon).", "r²SCAN+rVV10 single point, with a search for lower electronic states, 12 runs (126 to 131 atoms): 65 to 288 s each on 16 vCPUs (AMD EPYC, Intel Xeon).", "r²SCAN+rVV10 relaxation of a molecule in the DFT code, with the learned potential PET-MAD choosing the steps (5 atoms): 31 s on 8 vCPUs (AMD EPYC).", "r²SCAN+rVV10 single point of a molecule in the DFT code, with a search for lower electronic states (5 atoms): 36 s on 8 vCPUs (Intel Xeon).", "r²SCAN+rVV10 search for saddles and their ends in the DFT code, with the learned potential PET-MAD choosing the steps (131 atoms): 2,454 s on 16 vCPUs (Intel Xeon).", "search for the lowest product with the learned potential PET-MAD and D3(BJ) (131 atoms): 332 s on 16 vCPUs (Intel Xeon).", "rev-vdW-DF2 single point of a molecule in the DFT code, with a search for lower electronic states (5 atoms): 19 s on 8 vCPUs (Intel Xeon).", "RPBE single point of a molecule in the DFT code, with a search for lower electronic states (5 atoms): 7 s on 8 vCPUs (AMD EPYC).", "HSE06-D3(BJ) single point of a molecule in the DFT code, with a search for lower electronic states (5 atoms): 25 s on 8 vCPUs (AMD EPYC).", "ωB97M-V single point of a molecule in the DFT code, with a search for lower electronic states (5 atoms): 38 s on 8 vCPUs (AMD EPYC).", "rev-vdW-DF2 single point, with a search for lower electronic states (126 atoms): 56 s on 16 vCPUs (AMD EPYC).", "RPBE single point, with a search for lower electronic states (126 atoms): 35 s on 16 vCPUs (AMD EPYC).", "HSE06-D3(BJ) single point, with a search for lower electronic states (126 atoms): 26 s on one H100.", "ωB97M-V single point, with a search for lower electronic states (126 atoms): 40 s on one H100.", "rev-vdW-DF2 single points on 4 structures in the DFT code, with a search for lower electronic states (131 atoms): 155 s on 16 vCPUs (AMD EPYC).", "RPBE single points on 4 structures in the DFT code, with a search for lower electronic states (131 atoms): 362 s on 16 vCPUs (Intel Xeon).", "HSE06-D3(BJ) single points on 4 structures in the DFT code, with a search for lower electronic states (131 atoms): 69 s on one H100.", "ωB97M-V single points on 4 structures in the DFT code, with a search for lower electronic states (131 atoms): 136 s on one H100.", "r²SCAN+rVV10 force constants by finite differences in the DFT code, 5 runs (126 to 131 atoms): 360 to 1,884 s each on 16 vCPUs (AMD EPYC, Intel Xeon).", "r²SCAN+rVV10 force constants by finite differences in the DFT code (5 atoms): 88 s on 8 vCPUs (AMD EPYC)."]}